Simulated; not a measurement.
{"formula": "Fe4Al13", "space_group": "C2/m", "property": "relaxed structure and ground state", "method": {"name": "r²SCAN+rVV10", "program": "dft", "in_general": "The crystal is relaxed with density functional theory in a plane-wave PAW code, using r²SCAN+rVV10, with spin. That is r²SCAN, a meta-GGA functional, with the nonlocal rVV10 term for dispersion forces. DFT starts from a learned potential's guess (PET-MAD or PET-OMat) where that lies near the starting structure, and from the starting structure too where the guess goes far. A few collinear magnetic orders are tried wherever a moment survives, and the relaxation keeps the starting symmetry unless such an order lowers it. All this is at 0 K, for perfectly ordered crystals, without zero-point energy, spin–orbit coupling or a Hubbard U.", "caveats": ["In our tests, without rVV10, r²SCAN made most magnetic metals' net moments too large, a few by over half. A weak moment can be several times too large, and even a large one may not be real.", "r²SCAN puts the magnetic metals Cr, Fe and Co too low in energy beside many of their compounds, so one that has been made can seem unstable, most of all where that element is among its competing phases. In our tests, the formation energies of CoSb, Co₂P, Zr₂Co, HfCo₂, FeGe, FeSi and Cr₃Si lay about 0.1 to 0.2 eV per atom above measured ones, but those of Pt's alloys with Cr or Fe (CrPt₃, FePt, FePt₃ and Fe₃Pt) lay about as far below."]}, "notes": ["r²SCAN puts the magnetic metals Cr, Fe and Co too low in energy beside many of their compounds, so one that has been made can seem unstable, most of all where that element is among its competing phases. In our tests, the formation energies of CoSb, Co₂P, Zr₂Co, HfCo₂, FeGe, FeSi and Cr₃Si lay about 0.1 to 0.2 eV per atom above measured ones, but those of Pt's alloys with Cr or Fe (CrPt₃, FePt, FePt₃ and Fe₃Pt) lay about as far below.", "In our tests, without rVV10, r²SCAN made most magnetic metals' net moments too large, a few by over half. A weak moment can be several times too large, and even a large one may not be real."], "values": {"volume_Å3_per_atom": 14.03, "density_g_per_cm3": 4.0, "formation_energy_eV_per_atom": -0.215, "cohesive_energy_eV_per_atom": 4.24, "band_gap_eV": 0.0, "magnetic_order": "antiferromagnetic", "net_spin_moment_μB_per_formula_unit": 0.0, "largest_atomic_spin_moment_μB": 0.94}, "structure": {"cell": {"a": 15.317, "b": 7.976, "c": 12.301, "beta": 107.77}, "sites": [["Fe", "4i", 0.0969, 0, 0.5147], ["Fe", "4i", 0.0981, 0, 0.8764], ["Fe", "4i", 0.4092, 0, 0.5123], ["Fe", "4i", 0.4154, 0, 0.1179], ["Fe", "8j", 0.1805, 0.2949, 0.2228], ["Al", "2a", 0, 0, 0], ["Al", "4h", 0, 0.2509, 0.5], ["Al", "4i", 0.0205, 0, 0.6706], ["Al", "4i", 0.1747, 0, 0.2185], ["Al", "4i", 0.194, 0, 0.7279], ["Al", "4i", 0.2599, 0, 0.5439], ["Al", "4i", 0.2631, 0, 0.9623], ["Al", "4i", 0.4148, 0, 0.7132], ["Al", "4i", 0.4261, 0, 0.92], ["Al", "4i", 0.4341, 0, 0.3269], ["Al", "8j", 0.0074, 0.2338, 0.1693], ["Al", "8j", 0.132, 0.213, 0.3909], ["Al", "8j", 0.1376, 0.2182, 0.0224], ["Al", "8j", 0.1778, 0.2797, 0.8347], ["Al", "8j", 0.1855, 0.2831, 0.611]], "relaxed_in": "r²SCAN+rVV10", "starting_structure": "a calculated one from the Materials Project", "before_relaxation": {"space_group": "C2/m", "cell": {"a": 15.302, "b": 7.987, "c": 12.301, "beta": 107.75}, "sites": [["Fe", "4i", 0.0967, 0, 0.5145], ["Fe", "4i", 0.0979, 0, 0.8763], ["Fe", "4i", 0.4092, 0, 0.5121], ["Fe", "4i", 0.4154, 0, 0.118], ["Fe", "8j", 0.1806, 0.2944, 0.2231], ["Al", "2a", 0, 0, 0], ["Al", "4h", 0, 0.251, 0.5], ["Al", "4i", 0.0206, 0, 0.6709], ["Al", "4i", 0.1748, 0, 0.2184], ["Al", "4i", 0.1942, 0, 0.7283], ["Al", "4i", 0.2599, 0, 0.544], ["Al", "4i", 0.263, 0, 0.9627], ["Al", "4i", 0.4147, 0, 0.7135], ["Al", "4i", 0.426, 0, 0.9202], ["Al", "4i", 0.434, 0, 0.3266], ["Al", "8j", 0.0072, 0.2342, 0.1689], ["Al", "8j", 0.1318, 0.2133, 0.3906], ["Al", "8j", 0.1376, 0.2186, 0.0223], ["Al", "8j", 0.1778, 0.2797, 0.8352], ["Al", "8j", 0.1853, 0.2827, 0.6111]]}}, "notes_on_the_results": {"notes": ["Relaxed Fe₄Al₁₃: space group C2/m, 51 atoms in the primitive cell, 14.03 Å³ per atom, 4.00 g/cm³", "Neighbours: Fe1 and Fe3 have 10 Al at 2.41 to 2.74 Å and 1 Fe at 2.88 to 2.89 Å. Fe2 has 10 Al at 2.42 to 2.67 Å. Fe4 has 11 Al at 2.44 to 2.80 Å. Fe5 has 9 Al at 2.35 to 2.58 Å. Al1 has 2 Fe at 2.44 Å and 10 Al (4 at 2.68, 4 at 2.77 and 2 at 3.16 Å) [distorted cuboctahedron]. Al2 has 4 Fe at 2.46 Å and 8 Al (4 at 2.76, 2 at 2.85 and 2 at 2.86 Å). Al3 has 3 Fe (1 at 2.43, 1 at 2.45 and 1 at 2.53 Å) and 7 Al at 2.53 to 2.85 Å. Al4 has 2 Fe at 2.35 Å (176° apart) and 11 Al at 2.89 to 3.16 Å. Al5 and Al9 have 4 Fe at 2.45 to 2.67 Å and 7 Al at 2.50 to 2.75 Å. Al6 and Al7 have 2 Fe at 2.41 to 2.53 Å and 10 Al at 2.64 to 2.96 Å. Al8 has 4 Fe (1 at 2.45, 2 at 2.48 and 1 at 2.79 Å) and 7 Al at 2.50 to 2.64 Å. Al10 has 3 Fe (1 at 2.42, 1 at 2.50 and 1 at 2.60 Å) and 7 Al at 2.51 to 2.86 Å. Al11 has 3 Fe (1 at 2.42, 1 at 2.52 and 1 at 2.58 Å) and 9 Al at 2.64 to 3.08 Å. Al12, Al14 and Al15 have 3 Fe at 2.44 to 2.74 Å and 9 Al at 2.61 to 3.09 Å. Al13 has 3 Fe (1 at 2.43, 1 at 2.44 and 1 at 2.80 Å) and 9 Al at 2.61 to 3.08 Å.", "Formation energy: −0.215 eV per atom, from ferromagnetic bcc Fe (space group Im-3m) and fcc Al (space group Fm-3m).", "Magnetism: antiferromagnetic, with no net moment. Spins are parallel out to 4.00 Å, and opposed in all of the Fe4–Fe4 pairs at 4.44 Å and in none of the Fe3–Fe4 pairs at 4.52 Å. That leaves out the Fe atoms with smaller moments. The moments within atomic spheres, whose radii are about 0.4 of each atom's shortest bond and so grow with it, are Fe1 ±0.94, Fe2 ±0.25, Fe3 ±0.87, Fe4 ±0.65, Fe5 ±0.10, Al2 ±0.03 μB.", "This is the lowest state found from 70 collinear starts. On the structure relaxed from parallel spins, rougher runs with fewer k-points give the states these energies in meV per magnetic atom, by the share of pairs that are opposed: this order (none of Fe1–Fe1 at 2.87 Å, none of Fe2–Fe4 at 4.00 Å, all of Fe4–Fe4 at 4.44 Å and all of Fe1–Fe3 at 4.79 Å), −7.7; none of Fe1–Fe1 at 2.87 Å, none of Fe2–Fe4 at 4.00 Å, none of Fe4–Fe4 at 4.44 Å and all of Fe1–Fe3 at 4.79 Å, −5.6; none of Fe1–Fe1 at 2.87 Å, all of Fe4–Fe4 at 4.44 Å and none of Fe1–Fe3 at 4.79 Å (0.5 to 1.0 μB on only half of the Fe), −2.2; parallel (0.4 to 1.0 μB on only half of the Fe), 0; all of Fe1–Fe1 at 2.87 Å, half of Fe2–Fe4 at 4.00 Å, all of Fe4–Fe4 at 4.44 Å and none of Fe1–Fe3 at 4.79 Å, +7.0. With each relaxed and with the full k-points, this state lies 6.3 meV per magnetic atom below parallel spins. The list leaves out further states, from −2.0 up. The atoms that count as magnetic here are half of the Fe.", "Band gap (r²SCAN+rVV10): none, so it is a metal. The density of states at the Fermi level, averaged over about 0.1 eV, is 0.19 per eV per atom."]}, "run_times": {"this_calculation": ["The learned potential PET-OMat, first guess at the structure, which DFT may not use (51 atoms): 12 s on 4 vCPUs (AMD EPYC).", "r²SCAN+rVV10 single point, 19 runs: from 22 s (51 atoms, 64 k-points, light settings) to 3.4 min (51 atoms, 144 k-points, spin-polarised) on 16 vCPUs, summing to 28 min.", "r²SCAN+rVV10 relaxation, 3 runs (spin-polarised): from 1.7 min (51 atoms, 64 k-points, 7 steps) to 2.5 min (102 atoms, 36 k-points, 5 steps) on 16 vCPUs (AMD EPYC), summing to 6.4 min.", "r²SCAN+rVV10 single point, with its SCF unconverged, 3 runs (51 atoms, 64 k-points, spin-polarised, light settings): 11 to 23 min each on 16 vCPUs, summing to 49 min.", "r²SCAN+rVV10 single point, 14 runs (spin-polarised, light settings): from 5.8 min to 16 min (both of those: 51 atoms, 64 k-points) on 32 vCPUs, summing to 2.1 h.", "r²SCAN+rVV10 single point, 44 runs (spin-polarised, light settings): from 1.9 min to 33 min (both of those: 51 atoms, 64 k-points) on 16 vCPUs, summing to 5.9 h.", "r²SCAN+rVV10 single point with band energies (102 atoms, 80 k-points, bands at 65 k-points, spin-polarised): 5.0 min on 16 vCPUs (AMD EPYC).", "Together these used 185 vCPU-hours."]}}